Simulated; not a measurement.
{"step": "SiFI2* → SiI2* + F*", "face": "C49-TiSi₂(021)", "about": "Part of a network of reactions for the thermal atomic layer deposition of TiSi2 on itself. The slab was cut from the crystal at rev-vdW-DF2's lattice (a = 3.537, b = 13.585, c = 3.572 Å), and is 8.6 Å thick, with its lowest 56% of atoms held and Si outermost. In rev-vdW-DF2 it had the lowest surface energy, by only 0.1%, of 34 endings of 9 low-index faces that aren't polar, each in its smallest cell, at chemical potentials midway between those of the film's equilibria with its two neighbouring solids. In rev-vdW-DF2's tests of this slab with Cl, CO and an adatom, a finer k-mesh than the energies' moved an energy of adsorption by up to 0.010 eV (0.7%), a wider cell (where the site was the same) by 0.01 eV (0.8%), and more held layers by 0.04 eV (3.3%), where the percentages are of those energies' mean size. By rev-vdW-DF2's static energies this ending would take up more Si even at the film's Si-poor limit, so a lone fragment here binds to a face that would probably be partly covered. The solid TiSi2 of a cycle's reactions is the usual form, against which this one's static energy is -0.015 eV an atom in rev-vdW-DF2. The film is taken to be this form of the crystal, though it may grow in another, or be amorphous.", "method": "Plane-wave PAW DFT in our DFT code. rev-vdW-DF2 made the structures and vibrations, from starts that learned potentials proposed, and r²SCAN+rVV10, optB88-vdW and RPBE are single points on those structures. optB88-vdW is close kin to rev-vdW-DF2, so their agreement shows little, and RPBE has no dispersion, so it binds large fragments too weakly. A star marks what is adsorbed. Each fragment is alone in its cell on a clean face, where a film that grows is crowded and rough. Energies are electronic, with no zero-point energy unless they say so. The slab is Ti30Si60, with its lowest 50 atoms held, in a cell of 1.36 nm² by 25 Å, with a dipole correction. Its k-mesh is 2×2 shifted for structures and 3×3 for energies, which are extrapolated from a Gaussian smearing of 0.2 eV. Each energy had a search for lower electronic states. rev-vdW-DF2's also tested for a magnet, and the other methods have spin only where it found one. Wavenumbers are with the slab held still, so by the reduced mass the stretch of a bond to one of its atoms is too low, by up to about half where that atom is much the lighter. Reactants and products are each at their lowest found, and apart, from runs that aren't among those timed here. Atoms count as bonded within 1.22 times the sum of their covalent radii plus 0.1 Å, and hollows of different stacking aren't told apart.", "search": "The learned potential PET-MAD began 18 scans and 40 guesses with the bonds half made, and refined the lowest, which it also tried at 24 other places. Another learned potential climbed from 32 copies of the lowest tops. DFT tried 1 of the lowest paths, and a lower one may exist. Moves between sites and conformers are taken to be faster than the step. One calculator jumped between all these structures, which is the likely cause of any warning on its trajectory's energy.", "known_errors": ["Against 15 barriers of small molecules on Ru, Rh, Ir and NiAl, derived from measurements (three are those of functionals that match molecular beams, one of them RPBE), the mean absolute error was 0.41 eV (46% of the mean size) in rev-vdW-DF2, 0.50 (55%) in r²SCAN+rVV10, 0.35 (39%) in optB88-vdW and 0.16 (18%) in RPBE. On average rev-vdW-DF2 put the 7 from the gas 0.56 eV (77%) too low, the 5 splittings on the surface 0.29 eV (31%) too low and the 3 recombinations 0.28 eV (22%) too high. In rev-vdW-DF2, 29 differences between them of over 0.2 eV (0.87 on average) were 58% off, and 86% had the right sign. So rev-vdW-DF2 missed our pass mark (0.2 eV and 25%, with differences under 50% off and 85% right in sign). RPBE met it. Trends between faces are barely tested. No measured case had a halogen, a precursor or a large ligand, or was on Mo or a silicide.", "A random 162 steps were searched again on PET-MAD alone, about three times as hard and from another seed. In rev-vdW-DF2 its top was over 0.1 eV lower (about 14% of a typical barrier) in 24, and that much higher in 11. Only 10 of the lower ones were converged saddles that lead to the products, and those were at most 0.5 eV lower.", "As a test of the program alone, VASP made r²SCAN+rVV10 single points on the same structures for 1099 steps of smaller fragments without spin. Its barriers differed from our DFT code's by a mean 0.004 eV (0.6% of their mean size), and by at most 0.03."], "outcome": "On the lowest proposed path DFT couldn't converge this step's saddle, so the barrier is only an estimate, which may be too high or too low. The top is no stationary point: DFT relaxed it with its reacting coordinates held where PET-MAD's path was highest, and with springs on any other bond within the adsorbate that was about to part. ", "reaction_energy_eV": {"rev-vdW-DF2": -0.28, "r²SCAN+rVV10": -0.18, "optB88-vdW": -0.15, "RPBE": 0.06, "range": "0.34 eV, 203% of their mean size (0.13 eV without RPBE)", "signs": "differ, but only by RPBE's"}, "in_rev-vdW-DF2": {"apart": {"SiFI2*": "Si to 1 Si", "F*": "F to 1 Si and 1 Ti", "SiI2*": "I to 1 Si and 1 Ti; Si to 1 Si and 1 Ti"}, "at_the_top": {"bonds_to_the_slab_Å": {"F1–Ti(s)": [2.26, 2.26], "Si2–Si(s)": [2.42, 2.42], "I3–Si(s)": [3.12, 3.13]}, "own_bonds_Å": {"F1–Si2": 2.02, "Si2–I3": 2.87, "Si2–I4": 2.49}, "bader_charge_e": -0.77, "bader_charges_e": {"F1": -0.85, "Si2": 0.8, "I3": -0.34, "I4": -0.38}, "work_function_eV": {"clean": 4.95, "with_it": 5.0}, "d_band_centre_of_the_bonded_atoms_when_clean_eV": 1.01, "largest_move_of_a_slab_atom_Å": 1.22, "wavenumbers_cm-1": "77i 20 29 44 68 79 99 163 203 285 298 381", "structure_Å": "F1 0.00 0.00 0.43; Si2 -1.24 -1.43 1.16; I3 -3.00 -3.46 2.16; I4 -0.56 -0.67 3.44; Ti(s) 1.33 -1.05 -1.06; Ti(s) -1.23 1.17 -1.06; Si(s) -0.33 -3.07 -0.36; Si(s) -2.99 -0.76 -0.36; Si(s) -2.58 -5.67 0.00; Si(s) -5.25 -3.35 0.00"}}, "notes_on_the_results": {"doubts": ["The top moves an atom of the slab by 1.22 Å, so it doesn't simply lie on the face as that was cut."]}, "run_times": ["a search for a fragment's poses with the learned potential PET-MAD (94 atoms): 488 s on 16 vCPUs (Intel Xeon).", "a search for a step's saddles with the learned potential PET-MAD (94 atoms): 2,067 s on 16 vCPUs (AMD EPYC).", "rev-vdW-DF2 search for a saddle and its ends in our DFT code, with the learned potential PET-MAD choosing the steps, 2 runs (94 atoms): 481 to 1,908 s each on 16 vCPUs (AMD EPYC, Intel Xeon).", "rev-vdW-DF2 relaxation of a slab in our DFT code (90 atoms): 52 s on 16 vCPUs (Intel Xeon).", "rev-vdW-DF2 single point on a slab in our DFT code, with a search for lower electronic states, 3 runs (90 to 94 atoms): 31 to 385 s each on 16 vCPUs (AMD EPYC, Intel Xeon).", "r²SCAN+rVV10 single point on a slab in our DFT code, with a search for lower electronic states, 2 runs (90 to 94 atoms): 119 to 134 s each on 16 vCPUs (AMD EPYC).", "optB88-vdW single point on a slab in our DFT code, with a search for lower electronic states, 2 runs (90 to 94 atoms): 33 to 71 s each on 16 vCPUs (AMD EPYC).", "RPBE single point on a slab in our DFT code, with a search for lower electronic states, 2 runs (90 to 94 atoms): 44 to 56 s each on 16 vCPUs (AMD EPYC).", "searches for saddles and their ends with a learned potential, and not DFT (94 atoms): 17 s on one shared H100.", "rev-vdW-DF2 force constants of an adsorbate by finite differences in our DFT code (94 atoms): 416 s on 16 vCPUs (AMD EPYC)."]}